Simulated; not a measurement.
{"formula": "TmH2Br", "space_group": "R-3m", "property": "electric field gradients and quadrupole couplings", "method": {"name": "r²SCAN+rVV10", "program": "our DFT code", "known_error": "In our tests on 74 crystals, 83 quadrupole couplings of various elements lay typically 10% from the measured ones, and within 25% four times in five, though small ones can be far off."}, "notes": ["The gradients are for atoms at rest. Vzz is the tensor's principal value of largest size. A coupling is the size of eQVzz/h, for the isotope's tabulated quadrupole moment Q (Stone, IAEA, INDC(NDS)-0833, 2021). A site's number counts its element's sites in the structure's order.", "Our tests had no ²H.", "Any hyperfine field from the 4f moments of Tm is left out.", "The remaining notes are on the crystal's structure and ground state.", "Tm is calculated as trivalent, with its 4f electrons held in the core, so their moment and levels are left out. Its PAW file is pslibrary's, regenerated with an added f projector that was set by agreement with VASP.", "Tm's empty 4f level may really lie below the conduction band, and narrow the gap.", "The gap in r²SCAN+rVV10 is usually too narrow, unless a real 4f level lies inside it."], "structure": {"cell": {"a": 3.662, "c": 30.516}, "sites": [["Tm", "6c", 0, 0, 0.1157], ["H", "6c", 0, 0, 0.1863], ["H", "6c", 0, 0, 0.4552], ["Br", "6c", 0, 0, 0.2805]], "relaxed_in": "r²SCAN+rVV10", "starting_structure": "a guess, made by putting other elements into another crystal's structure, and relaxing or resizing it with learned potentials"}, "values": {"sites": {"Tm": {"Vzz_1e21_V_per_m2": null}, "H1": {"Vzz_1e21_V_per_m2": 0.24, "asymmetry": 0.0, "isotope": "2H", "quadrupole_coupling_size_MHz": 0.017, "highest_NQR_line_MHz": 0.013}, "H2": {"Vzz_1e21_V_per_m2": -0.57, "asymmetry": 0.0, "isotope": "2H", "quadrupole_coupling_size_MHz": 0.04, "highest_NQR_line_MHz": 0.03}, "Br": {"Vzz_1e21_V_per_m2": 4.88, "asymmetry": 0.0, "Vzz_axis": "along c (towards a neighbouring H)", "isotope": "79Br", "quadrupole_coupling_size_MHz": 36.4, "highest_NQR_line_MHz": 18.2}}}, "ground_state": {"method": "r²SCAN+rVV10", "program": "our DFT code", "energy_above_hull_meV_per_atom": 0, "magnetic_order_without_4f_moments": "none"}, "notes_on_the_results": {"notes": ["In 10²¹ V/m², Vzz comes out as +5.75 (asymmetry 0.00) at Tm. That isn't given as a value, since the 4f electrons are frozen as a round shell, which leaves out their own gradient.", "By Löwdin's projections, Br's p orbital along the axis of Vzz holds 1.75 electrons, and the two across it 1.77 each on average. These counts move charge from anions to cations, so they compare only between sites with like neighbours, and to about 0.03 electron. In our tests an imbalance of under 0.2 electron followed the gradient poorly."]}, "run_times": {"this_property": ["Our DFT code, r²SCAN+rVV10 single point with electric field gradients (8 atoms, 432 k-points): 12 s on 4 vCPUs (Intel Xeon).", "Our DFT code, r²SCAN+rVV10 single point (8 atoms, 432 k-points): 14 s on 4 vCPUs (Intel Xeon).", "Together these used 1.7 vCPU-minutes."]}}